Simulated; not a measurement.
{"formula": "LaAuO3", "space_group": "Pbcm", "property": "Seebeck coefficient against doping and temperature", "of": {"carriers": "holes"}, "method": {"name": "Boltzmann equation at a constant relaxation time, on r²SCAN's bands with spin–orbit coupling", "program": "The DFT code and BoltzTraP2 26.3.1", "known_error": "In our only tests with gaps over 1 eV in r²SCAN, on three oxides and TiCoSb, whose gaps reach 2.2 eV, it fell short of all 14 measured coefficients, typically by a third. Our checks add no k-points between the lines that a note describes, so a value can occasionally be off by several times what they show, above all where many bands cross near an edge, as in a supercell."}, "notes": ["Each mass is that of one parabolic band with as many holes and the same conductivity or Seebeck coefficient.", "The values without an axis are for grains of all orientations side by side.", "While one sign of carrier conducts, the coefficient depends on how the relaxation time changes with energy, and not on its length. The second set of values has scattering in proportion to the density of states, which in doped crystals missed measurements by more, nearly always falling short, and sometimes had the wrong sign.", "Doping only moves the Fermi level in the static crystal's bands, which is crude at 10²¹ per cm³. Phonon drag and polarons are left out, and whether the crystal can be so doped or so heated isn't calculated.", "The remaining notes are on the crystal's structure and ground state.", "In our tests on compounds of Rh, Ir, Pd, Pt or Au with oxygen or a halogen, the gap in r²SCAN was typically 30 to 50% narrower than HSE06's, which may itself be too wide."], "caution": "Some of these results are doubtful; see the notes after them.", "structure": {"cell": {"a": 4.045, "b": 13.111, "c": 5.705}, "sites": [["La", "4d", 0.235, 0.0818, 0.25], ["Au", "4d", 0.428, 0.8295, 0.25], ["O", "4c", 0.3311, 0.25, 0], ["O", "8e", 0.2438, 0.5795, 0.5061]], "relaxed_in": "r²SCAN", "starting_structure": "a measured one from the Crystallography Open Database"}, "values": {"net_doping_per_cm3": [1e+18, 1e+19, 1e+20, 1e+21], "seebeck_coefficient_microvolt_per_K": {"300 K": [712, 513, 317, 132], "600 K": [770, 571, 373, 174], "900 K": [796, 597, 399, 199]}, "seebeck_coefficient_with_scattering_by_density_of_states_microvolt_per_K": {"300 K": [650, 452, 259, 105], "600 K": [743, 545, 347, 158], "900 K": [780, 581, 383, 186]}, "seebeck_coefficient_by_axis_microvolt_per_K": {"a": {"300 K": [700, 502, 308, 134], "600 K": [774, 576, 378, 182], "900 K": [810, 612, 413, 216]}, "b": {"300 K": [722, 523, 327, 138], "600 K": [771, 573, 374, 173], "900 K": [793, 594, 396, 194]}, "c": {"300 K": [699, 501, 305, 122], "600 K": [767, 569, 370, 175], "900 K": [799, 601, 402, 204]}}, "conductivity_over_relaxation_time_1e18_per_ohm_m_s": {"300 K": [0.013, 0.13, 1.2, 11], "600 K": [0.0096, 0.096, 0.95, 8.7], "900 K": [0.0075, 0.075, 0.75, 6.9]}, "conductivity_over_relaxation_time_by_axis_1e18_per_ohm_m_s": {"a": {"300 K": [0.0013, 0.013, 0.13, 1.1], "600 K": [0.00098, 0.0098, 0.097, 0.9], "900 K": [0.0008, 0.008, 0.08, 0.75]}, "b": {"300 K": [0.021, 0.21, 2.1, 20], "600 K": [0.017, 0.17, 1.7, 15], "900 K": [0.013, 0.13, 1.3, 12]}, "c": {"300 K": [0.015, 0.15, 1.5, 13], "600 K": [0.011, 0.11, 1.1, 9.8], "900 K": [0.0087, 0.087, 0.86, 8.0]}}, "fermi_level_below_the_valence_band_top_eV": {"300 K": [-0.15, -0.09, -0.03, 0.05], "600 K": [-0.36, -0.24, -0.12, 0.02], "900 K": [-0.58, -0.4, -0.22, -0.03]}, "conductivity_mass_in_electron_masses": {"300 K": [2.2, 2.2, 2.3, 2.5], "600 K": [2.9, 2.9, 3.0, 3.2], "900 K": [3.7, 3.7, 3.8, 4.1]}, "seebeck_mass_in_electron_masses": {"300 K": [5.4, 5.4, 5.4, 5.1], "600 K": [4.2, 4.2, 4.2, 3.8], "900 K": [3.5, 3.5, 3.4, 3.2]}, "highest_power_factor_over_relaxation_time_1e10_W_per_m_K2_s": {"300 K": 21, "600 K": 26, "900 K": 27}, "doping_at_that_power_factor_per_cm3": {"300 K": 6e+20, "600 K": 8e+20, "900 K": 1e+21}, "seebeck_coefficient_at_that_power_factor_microvolt_per_K": {"300 K": 171, "600 K": 191, "900 K": 199}, "gap_of_these_bands_eV": 2.19}, "ground_state": {"method": "r²SCAN", "program": "dft", "energy_above_hull_meV_per_atom": 0, "magnetic_order": "none"}, "notes_on_the_results": {"notes": ["The bands have a gap of 2.19 eV, against a gap of 2.25 eV without spin–orbit coupling. r²SCAN puts empty f bands too low and filled ones too high, so these results would be unreliable if the narrow f bands of La lay near a band edge, which this calculation doesn't tell.", "The sums count the calculated bands' states within 1.2 eV of the band edges, with BoltzTraP2's limit on the Fermi function's argument (fd._FD_XMAX) set to 60. For the second set, our script finds the mean squared velocity at each energy in bins of 0.005 meV, on up to eight randomly shifted k-meshes.", "BoltzTraP2 interpolated the bands from 846 k-points that symmetry leaves distinct, and misses further points near the edges by about 3 meV. The crystal's lattice planes lie up to 13.1 Å apart, so each k-point near a band edge was put on a line of 16 across the zone, at right angles to those planes. As a check, the sums were repeated with lines of half as many, and with a Fourier series that is smoother from one line to the next, each time with other random shifts. That changes the given tables of Seebeck coefficients and conductivities by 3% or less, with a coefficient's size taken as at least 86 μV/K and at most 500.", "The highest power factor is sought among the dopings of 10¹⁷ to 10²¹ per cm³ that give the coefficient the carriers' own sign, and leave the Fermi level within 0.5 eV of the gap. At 900 K it is still rising at one of those limits."]}, "run_times": {"this_property": ["r²SCAN+SOC single point with band energies (20 atoms, 32 k-points, bands at 36 k-points): 2.0 min on 4 vCPUs (AMD EPYC 9R14).", "r²SCAN+SOC single point with band energies (20 atoms, 32 k-points, bands at 173 k-points): 6 s on one H100 GPU.", "r²SCAN+SOC single point with band energies, 5 runs (20 atoms, 32 k-points): from 34 s (bands at 33 k-points) to 3.9 min (bands at 160 k-points) on 16 vCPUs (Intel Xeon), summing to 12 min.", "BoltzTraP2, band interpolation and Boltzmann transport, 3 runs (20 atoms, 16 bands): from 18 s (465 irreducible k-points) to 36 s (846 irreducible k-points) on 4 vCPUs (Intel Xeon), summing to 83 s.", "Together these used 3.5 vCPU-hours and 6 s of an H100."]}}